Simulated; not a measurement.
{"formula": "Ba3Al3As5", "space_group": "R-3c", "property": "point defect", "of": {"defect": "interstitial Al"}, "method": {"name": "DD-RSH-CAM supercell at one k-point, with the atoms held where r²SCAN+rVV10 left them after a search in PBEsol, and corrected for its size", "program": "VASP 6.6.1, with our DFT code for the band gap and the permittivities, and pydefect 0.10.1 for the correction"}, "notes": ["Charges from +3 to −1 were calculated, in a supercell of 66 atoms whose images lie 13.1 Å apart. There, at one mean-value k-point, away from Γ, VASP relaxed twelve defect structures with PBEsol, and then, with r²SCAN+rVV10, the best at each charge that the defect held. A relaxation stops, often at its first step in the second functional, once it is predicted to gain under 4 meV more in the first or 8 meV in the second, and that gain is counted. One that runs out of steps may have up to 50 meV left. The size correction (after Kumagai and Oba) uses a static permittivity of 16.1.", "Each charge's spin was chosen at a k-point that splits degenerate levels, and in PBEsol unless another came close there, so a higher one may be the true one. Only its likeliest places were calculated, so a lower one may have been missed. Only the nearest neighbours are listed, so longer bonds may be left out.", "The remaining notes are on the crystal's structure and ground state.", "The gap in r²SCAN+rVV10 is typically 20 to 30% too narrow, by our tests."], "caution": "Some of these results are doubtful; see the notes after them.", "values": {"host_band_gap_eV": 2.1, "stable_charges": null, "transition_levels": [{"charges": "+3/+2", "above_valence_band_eV": 0.62, "below_conduction_band_eV": 1.47}, {"charges": "+2/+1", "above_valence_band_eV": 0.65, "below_conduction_band_eV": 1.45}, {"charges": "+1/0", "above_valence_band_eV": 1.5, "below_conduction_band_eV": 0.59}, {"charges": "0/-1", "above_valence_band_eV": null, "below_conduction_band_eV": null}]}, "structure": {"cell": {"a": 14.969, "c": 29.713}, "sites": [["Ba", "6a", 0, 0, 0.25], ["Ba", "12c", 0, 0, 0.1017], ["Ba", "36f", 0.0243, 0.472, 0.3272], ["Al", "18e", 0.271, 0, 0.25], ["Al", "36f", 0.0315, 0.4767, 0.0489], ["As", "18e", 0.6306, 0, 0.25], ["As", "36f", 0.0393, 0.2237, 0.9313], ["As", "36f", 0.0633, 0.1988, 0.3117]], "relaxed_in": "r²SCAN+rVV10", "starting_structure": "a measured one from the Crystallography Open Database"}, "ground_state": {"method": "r²SCAN+rVV10", "program": "our DFT code", "energy_above_hull_meV_per_atom": 0, "magnetic_order": "none"}, "notes_on_the_results": {"notes": ["VASP then ran DD-RSH-CAM on five of the defect's structures and on the perfect cell, with the atoms held. Those are the states that were stable in r²SCAN or might become so, and the hybrid hasn't tested any other charge. The valence-band top is the perfect cell's highest level, moved by r²SCAN's step from its k-point to the true top, and the gap of 2.1 eV is DD-RSH-CAM's by our DFT code. DD-RSH-CAM's share of exact exchange falls from 100% at short range to 12% at long range, which is the inverse of the crystal's electronic permittivity, and is half way between at 0.4 Å.", "A carrier is widely spread in the hybrid. In so small a cell its exchange with itself and the size correction then make its level too deep, so that isn't settled.", "As the Fermi level rises through the gap, the defect's charge seems to go from +3 to +2, then +1, then 0, then −1. (+3/+2) lies 0.62 eV above the valence-band top and 1.47 eV below the conduction-band bottom. (+2/+1) lies 0.65 eV above the valence-band top and 1.45 eV below the conduction-band bottom. (+1/0) lies 1.50 eV above the valence-band top and 0.59 eV below the conduction-band bottom. (0/−1) isn't settled, and came out 1.83 eV above the valence-band top and 0.26 eV below the conduction-band bottom.", "Counting from the valence-band top, the study from r²SCAN+rVV10's energies, in HSE06's gap of 1.9 eV, has (+3/+2) at 0.44 eV; (+2/+1) at 0.59 eV; (+1/0) at 1.37 eV. That puts (+3/+2) 1.51 eV, (+2/+1) 1.36 eV and (+1/0) 0.58 eV below HSE06's conduction-band bottom.", "At a charge of +3, it has 4 As at 2.47 to 2.73 Å. At a charge of +2, with one unpaired electron and 30% of the atoms' spin on one Al, it has 4 As at 2.54 to 2.99 Å. At a charge of +1, it has 3 As at 2.68 to 2.80 Å. At a charge of 0, with one unpaired electron and 60% of the atoms' spin on one Al and two Ba, it has 2 As at 2.57 to 2.63 Å and 1 Al at 3.02 Å. At a charge of −1, it has 2 As at 2.62 to 2.82 Å.", "At a charge of −1 a carrier has a wide orbital, which in so small a cell gains up to 0.18 eV too much by exchange with itself, so it may be bound that much less.", "The charge +2 is stable by only 0.02 eV, which is within this method's error, so it may not be stable at all."], "on_the_method": {"known_error": "This sort of defect wasn't checked systematically, but donors' levels deeper than 0.1 eV were 0.4 eV from measured ones on average, and anion vacancies' 0.2 eV."}}, "run_times": {"this_property": ["Our DFT code, r²SCAN DFPT permittivity and Born charges with their ground state (66 atoms, 2×2×2 k-mesh, further k-points of its own for the field's response): 2.9 min on 16 vCPUs (AMD EPYC).", "Our DFT code, RPA@r²SCAN dielectric matrix at one q-point with its ground state (66 atoms, 1 k-point, 8,018 empty bands, 100 eV screening cutoff): 79 min on 16 vCPUs (AMD EPYC).", "Our DFT code, DD-RSH-CAM single point (66 atoms, 4 k-points): 14 min on 32 vCPUs (AMD EPYC).", "Our DFT code, r²SCAN single point, 2 runs (66 atoms): 17 s (9 k-points) and 25 s (3×3×3 k-mesh) on 16 vCPUs (AMD EPYC).", "Our DFT code, r²SCAN single point with band energies, 3 runs (66 atoms): from 31 s (16 k-points, bands at 4 k-points) to 75 s (9 k-points, bands at 25 k-points) on 16 vCPUs (AMD EPYC), summing to 2.9 min.", "Our DFT code, HSE06 single point (66 atoms, 4 k-points): 9.6 min on 32 vCPUs (AMD EPYC).", "Our DFT code, r²SCAN DFPT Γ-point phonons, permittivity and Born charges with their ground state (66 atoms, 2×2×2 k-mesh, further k-points of its own for the field's response): 7.6 min on 16 vCPUs (AMD EPYC).", "pydefect, finite-size charge corrections, 18 runs: 2 to 5 s each on 4 vCPUs, summing to 54 s.", "Its runs, timed or not, include those on the perfect crystal, and the semilocal search for the defect's structures."]}}